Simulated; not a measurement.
{"material": "amorphous Ta₅₄Te₄₆ oxide", "family": "optical oxide films and glasses", "design": {"base": "Ta", "second": "Te", "second_percent": 46, "third": null, "third_percent": 0, "fourth": null, "fourth_percent": 0}, "nominal_atomic_percent": {"O": 69.42, "Ta": 16.51, "Te": 14.07}, "method": "One cell of this glass, which learned potentials quenched from the melt and DFT then relaxed. One cell's values scatter about the glass's. Springs kept the hot anions from pairing. So fast a quench leaves more disorder than a real glass has, and the composition may really crystallise or unmix. VASP then calculated the cells in r²SCAN+rVV10 at one k-point, without spin. A cell counts as relaxed if no force is over 0.15 eV/Å. A learned potential proposes how the ions follow a strain or a field, and directions in which it slides are pinned. That can leave one cell's modulus a fifth too high. The moduli are Voigt's averages, an upper bound. Neighbours are counted within 1.32 times the cation's usual distance to its three nearest anions, and their means are over the cations. The mean bond length averages each kind of bond's median. The formation energy is from the elements' crystals and molecules, whose runs had their own cutoff and k-meshes, with no correction. The electrons' responses are plain r²SCAN's. The spectrum is of independent electrons on a finer mesh, with the empty bands raised by HSE06's shift. Tauc's line is fitted where α is 30,000 to 200,000 per cm, and no gap is given where it ends well below the cells' lowest transitions. The index is at 633 nm, from ε∞ in a finite field, with that spectrum's dispersion.", "check_against_measurements": {"summary": "Against measurements on dense films and bulk glasses of oxides and oxynitrides, this method's mean error, and its root-mean-square error in a change, were: density 1% low and 5% (45 cases); Young's modulus 18% low and 21% (29 cases); index 1% high and 3% (34 cases); dielectric constant κ 3% low and 37% (76 cases); Tauc gap 13% low and 23% (31 cases, and 1 with no value). Over amorphous materials of all sorts, they were 1% high and 2% for 50 bond lengths, and 1% high and 13% for 53 coordination numbers. No formation energy or thermal conductivity was compared.", "properties": {"density": {"bar": "met", "least_change_taken_as_resolved": "12%"}, "Young's modulus": {"bar": "missed, with an error in a change of 21% (23% among films), against a bar of 11% and 64% for predicting no change", "least_change_taken_as_resolved": "26%"}, "refractive index": {"bar": "missed, with an error in a change of 4.1% among films, against a bar of 3.5% and 19% for predicting no change", "least_change_taken_as_resolved": "7%"}, "dielectric constant κ": {"bar": "missed, with an error in a change of 37% (45% among films), against a bar of 15% and 90% for predicting no change", "least_change_taken_as_resolved": "57%"}, "Tauc gap": {"bar": "missed, with an error in a change of 23%, against a bar of 9% and 39% for predicting no change", "least_change_taken_as_resolved": "26%"}, "mean bond length": {"bar": "missed, with an error in a change of 2.7% among films, against a bar of 2% and 22% for predicting no change", "least_change_taken_as_resolved": "4%"}, "mean coordination number": {"bar": "missed, with an error in a change of 13% (15% among films), against a bar of 10% and 69% for predicting no change", "least_change_taken_as_resolved": "17%"}}}, "atoms_in_the_cell": {"O": 68, "Ta": 16, "Te": 14}, "density_g_per_cm3": 6.528, "youngs_modulus_gpa": 63.149, "mean_coordination": 4.9, "mean_bond_length_angstrom": 1.97, "formation_energy_ev_per_atom": -2.18, "static_dielectric_constant": 19.237, "refractive_index": 2.12, "tauc_gap_ev": 3.848, "bulk_modulus_gpa": 46.61, "shear_modulus_gpa": 24.78, "electronic_dielectric_constant": 4.273, "hse06_gap_between_levels_at_gamma_ev": 3.503, "failures": [], "structure_from_the_learned_potential": {"cubic_cell_side_angstrom": 11.342, "positions_angstrom": {"O": [[2.428, 9.624, 8.697], [9.745, 3.264, 6.542], [8.373, 5.609, 7.266], [5.026, 9.424, 11.206], [1.333, 1.945, 1.513], [1.805, 1.339, 10.375], [9.929, 9.309, 9.763], [1.08, 6.368, 9.537], [3.112, 8.253, 0.987], [7.056, 5.0, 5.145], [8.671, 9.703, 7.031], [10.625, 0.502, 0.51], [7.226, 8.582, 11.304], [9.029, 6.555, 4.256], [10.612, 5.223, 2.624], [2.892, 0.673, 3.248], [9.165, 3.622, 4.22], [0.252, 0.306, 3.289], [7.811, 3.762, 9.333], [0.311, 1.723, 6.6], [10.329, 6.878, 0.236], [3.305, 8.532, 6.289], [3.88, 11.128, 9.911], [5.324, 6.761, 6.781], [2.536, 6.006, 7.044], [3.384, 3.446, 0.154], [0.021, 10.324, 7.51], [2.356, 9.183, 3.446], [4.109, 6.024, 2.139], [10.46, 4.673, 8.53], [4.413, 4.929, 5.097], [8.177, 5.881, 1.584], [0.046, 9.63, 1.853], [10.397, 7.201, 8.427], [3.863, 7.754, 9.932], [5.627, 2.022, 9.808], [10.882, 5.62, 6.001], [6.605, 9.13, 5.487], [2.103, 4.222, 2.245], [4.432, 7.695, 4.086], [0.847, 7.892, 6.787], [7.399, 11.112, 10.294], [1.184, 8.798, 10.711], [8.814, 0.866, 5.852], [9.434, 10.148, 3.999], [6.779, 11.186, 4.107], [8.577, 10.09, 1.452], [6.117, 4.375, 2.609], [2.132, 10.955, 5.785], [9.145, 1.391, 2.602], [3.489, 5.003, 9.42], [4.645, 0.874, 5.61], [6.021, 9.12, 2.513], [7.55, 2.07, 0.4], [10.125, 3.195, 0.604], [2.231, 6.26, 4.412], [1.358, 4.064, 7.75], [5.816, 6.268, 0.199], [0.544, 3.558, 4.49], [2.427, 10.647, 0.774], [6.825, 6.589, 9.04], [1.201, 6.733, 2.226], [3.292, 2.395, 8.555], [4.055, 2.885, 3.498], [0.902, 3.881, 10.644], [4.208, 1.335, 0.867], [6.021, 8.867, 8.56], [10.669, 1.898, 9.39]], "Ta": [[3.76, 6.8, 5.672], [3.752, 1.549, 10.276], [1.636, 10.574, 2.458], [8.196, 10.593, 5.254], [3.058, 9.435, 10.635], [1.034, 5.075, 3.437], [5.725, 7.8, 10.287], [2.888, 7.457, 2.586], [10.061, 10.961, 2.187], [11.123, 7.754, 10.171], [0.274, 1.988, 11.249], [11.111, 2.941, 7.933], [1.798, 9.515, 7.013], [0.469, 6.176, 7.533], [3.126, 2.459, 1.918], [8.948, 5.122, 5.426]], "Te": [[8.651, 3.006, 1.726], [7.463, 1.68, 9.85], [10.415, 2.188, 4.98], [2.933, 1.253, 5.167], [5.711, 3.745, 4.429], [2.299, 5.065, 10.972], [6.865, 7.719, 7.328], [9.654, 6.838, 2.229], [8.656, 5.403, 9.162], [9.741, 10.574, 8.388], [6.765, 10.286, 0.721], [3.317, 4.13, 7.756], [6.048, 6.288, 2.098], [5.347, 9.807, 4.133]]}}, "structure_relaxed_by_dft": {"cubic_cell_side_angstrom": 11.364, "positions_angstrom": {"O": [[2.461, 9.657, 8.701], [9.808, 3.269, 6.573], [8.391, 5.616, 7.295], [5.024, 9.451, 11.243], [1.335, 1.926, 1.507], [1.797, 1.336, 10.359], [9.965, 9.327, 9.763], [1.072, 6.359, 9.566], [3.113, 8.324, 1.027], [7.062, 4.982, 5.18], [8.727, 9.664, 7.04], [10.651, 0.476, 0.507], [7.208, 8.628, 11.352], [9.029, 6.56, 4.26], [10.628, 5.249, 2.625], [2.887, 0.679, 3.246], [9.198, 3.62, 4.262], [0.248, 0.297, 3.249], [7.816, 3.744, 9.281], [0.341, 1.749, 6.64], [10.336, 6.894, 0.249], [3.323, 8.563, 6.294], [3.915, 11.164, 9.914], [5.319, 6.751, 6.821], [2.542, 6.041, 7.063], [3.365, 3.457, 0.144], [0.035, 10.343, 7.544], [2.33, 9.207, 3.475], [4.133, 6.065, 2.117], [10.478, 4.673, 8.545], [4.428, 4.95, 5.081], [8.197, 5.875, 1.598], [0.044, 9.614, 1.833], [10.422, 7.205, 8.455], [3.873, 7.769, 10.0], [5.62, 2.075, 9.833], [10.893, 5.644, 6.023], [6.628, 9.132, 5.498], [2.097, 4.213, 2.26], [4.431, 7.711, 4.095], [0.856, 7.921, 6.806], [7.341, 11.157, 10.362], [1.207, 8.805, 10.71], [8.852, 0.818, 5.913], [9.472, 10.157, 3.99], [6.817, 11.205, 4.137], [8.556, 10.149, 1.43], [6.122, 4.417, 2.621], [2.118, 10.986, 5.77], [9.143, 1.373, 2.565], [3.484, 5.015, 9.445], [4.634, 0.841, 5.593], [6.066, 9.127, 2.555], [7.588, 2.146, 0.348], [10.178, 3.194, 0.643], [2.236, 6.27, 4.431], [1.385, 4.105, 7.754], [5.866, 6.275, 0.208], [0.539, 3.574, 4.511], [2.414, 10.693, 0.739], [6.85, 6.59, 9.062], [1.218, 6.737, 2.231], [3.278, 2.427, 8.547], [4.078, 2.893, 3.483], [0.907, 3.865, 10.624], [4.198, 1.338, 0.838], [6.024, 8.857, 8.584], [10.655, 1.909, 9.436]], "Ta": [[3.76, 6.821, 5.686], [3.741, 1.568, 10.28], [1.63, 10.579, 2.434], [8.242, 10.583, 5.273], [3.074, 9.481, 10.65], [1.032, 5.095, 3.439], [5.745, 7.823, 10.322], [2.901, 7.487, 2.609], [10.072, 10.95, 2.185], [11.143, 7.771, 10.203], [0.259, 1.965, 11.264], [11.176, 2.953, 7.994], [1.815, 9.544, 7.018], [0.478, 6.199, 7.548], [3.126, 2.46, 1.913], [8.96, 5.131, 5.443]], "Te": [[8.677, 2.988, 1.722], [7.436, 1.676, 9.854], [10.466, 2.218, 5.027], [2.93, 1.243, 5.16], [5.718, 3.77, 4.423], [2.28, 5.067, 10.979], [6.863, 7.691, 7.359], [9.659, 6.847, 2.231], [8.669, 5.376, 9.174], [9.764, 10.575, 8.377], [6.736, 10.332, 0.753], [3.334, 4.158, 7.78], [6.064, 6.314, 2.098], [5.392, 9.837, 4.161]]}}, "run_times": ["melt and quench on the learned potential PET-MAD-S 1.6 (with VASP's single points, to correct its pressure), 6 runs (98 to 102 atoms): 7,893 to 13,219 s each on 4 vCPUs (AMD EPYC).", "r²SCAN+rVV10 relaxation in VASP, 6 runs (98 to 102 atoms): 447 to 3,030 s each on 16 vCPUs (AMD EPYC, Intel Xeon).", "r²SCAN response to a field in VASP, 4 runs (98 atoms): 1,472 to 3,178 s each on 16 vCPUs (AMD EPYC, Intel Xeon).", "r²SCAN+rVV10 force constants in VASP, 4 runs (98 atoms): 429 to 868 s each on 16 vCPUs (AMD EPYC).", "r²SCAN+rVV10 elastic constants in VASP, 6 runs (98 to 102 atoms): 979 to 2,242 s each on 16 vCPUs (AMD EPYC).", "HSE06 levels in VASP, 4 runs (98 atoms): 263 to 427 s each on 16 vCPUs (AMD EPYC, Intel Xeon).", "r²SCAN optical spectrum in VASP, 4 runs (98 atoms): 361 to 1,068 s each on 16 vCPUs (AMD EPYC, Intel Xeon).", "r²SCAN response to a field in VASP (again, by damped steps, as the Born charges had missed their sum rule) (98 atoms): 4,569 s on 16 vCPUs (AMD EPYC)."]}